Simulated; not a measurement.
{"stack_from_the_bottom_up": "Cu(111) | Zr-terminated Zr2Si(110)", "subject": "The electrical resistance and the adhesion of a clean, sharp join of two conductors, as at the floor of a via in a chip's wiring.", "series": ["Sharp joins with Cu(111) (what changes is the other conductor, and with it the match of the lattices)", "Sharp joins with Zr-terminated Zr2Si(110) (what changes is the other conductor, and with it the match of the lattices)"], "method": {"structure": "Plane-wave PAW r²SCAN in our DFT code, at 0 K, with a smooth cutoff centred on 450 eV and no spin–orbit coupling. The slab has 106 atoms and 73 Å², with vacuum beyond it and a dipole correction. Its crystals share one plane lattice, at which each bulk was relaxed along the normal. Each lead's outer planes keep that bulk's spacing, and the upper ones move as one block. The rest was relaxed with 12 k-points in the plane and 0.2 eV of Gaussian smearing, with spin. The candidate forms were ranked without spin, and only the lowest few were tried with it.", "search": "The learned potentials PET-MAD-XS and PET-MAD proposed forms, in 630 relaxations and short anneals. Those varied each crystal's translation and twin, and the number of each lead's atoms at its face (by whole formula units), which come from or go to its bulk. 2 of 2 independent searches ended within 0.01 J/m² of PET-MAD's lowest. r²SCAN relaxed 6 forms, and the lowest that kept both leads' crystals whole is given. The faces, their terminations and orientation, and the repeat were chosen, and not searched. The interfaces were kept sharp, so mixing and reaction weren't tried.", "resistance": "Landauer transmission at zero bias between two semi-infinite perfect crystals, from plane-wave PAW DFT in our DFT code, in r²SCAN, PBEsol and LAK (the meta-GGA of Lebeda, Aschebrock and Kümmel), all on one structure. The junction's potential comes from a slab of 216 atoms, with about 15 Å or more of each crystal, k-points that span 38 Å or more, a Gaussian smearing of 0.1 eV and no search for lower electronic states. Each crystal's potential comes from a bulk run of its own. The plane waves fade out smoothly around 450 eV in r²SCAN, 360 eV in PBEsol and 570 eV in LAK. The conductance per area, G, is averaged over the electrons' energies at 300 K, with the atoms at rest, and is summed over 74 inequivalent k-points in r²SCAN, on a fixed mesh of 12×12. With G₁ and G₂ the perfect crystals' ballistic conductances, the specific resistance is 1/G − (1/G₁ + 1/G₂)/2, a formula that takes the arriving electrons' directions to be randomised. 1 fΩ m² is 10⁻¹⁵ Ω m².", "adhesion": "The work of adhesion parts two materials. A bare lead is left with a perfect, pure face, for which any atoms come from or go to its bulk. Each half keeps the stack's plane lattice, and was shaken and relaxed by r²SCAN, with no search for reconstructions. The energies are single points with 26 k-points and 0.15 eV of smearing, extrapolated to none, each with a search for lower electronic states, which tries other magnetic orders in r²SCAN only. PBEsol and RPBE use r²SCAN's structures, scaled evenly to their own mean volume of the two leads."}, "checks_and_errors": {"resistance": "This method missed its lab check. On sharp joins of 27 pairs of elemental metals, the main method differed from the resistances measured in cold, mostly sputtered multilayers by a factor of 1.8 on average, with 16 too high, and several off by over threefold. A magnet counted by a quarter of the sum of its two spins' resistances. Without the 4 pairs that mix most in those samples the mean factor was 1.6. Where two pairs' measurements differ by over 75%, it ordered them rightly 83% of the time. Through a layer of h-BN it was many orders of magnitude under the one measurement, whose transferred sheet may not have been in clean contact. We found no usable measurement for a conducting liner, a residue or a compound's join. As a second code, SIESTA with TBtrans repeated 88 of our smaller junctions in PBEsol, on the same structures and by the same formula. Of those, 53 had a liner or residue, and 81 were drawn at random. It gave no result on 2 more. It hadn't finished 2 more. Our DFT code's whole resistance differed from SIESTA's by a median 1.9%, and by at most 17%.", "adhesion": "Works of adhesion missed our lab check, on 12 similar pairs, nearly all with Cu. Clean cells at 0 K differed from the measurements, most of which were made hot, by 99% of their size on average (10 too high).", "our_tests_of_these_stacks": "In 12 stacks, longer leads with refined k-points moved the resistance by under 4%, but by 9% through graphene. In eight, denser k-points moved the work by under 1%. Relaxing 4 Å more of each lead moved the work by up to 3%, and the resistance by up to 4% in six joins and by 5, 9 and 21% through three crystalline films. In 12 joins drawn at random, a search of twice the effort from another seed found a form over 0.01 J/m² lower once, by 0.02 J/m². Another orientation can change both values far more. ", "limits": "A real join is often rough, mixed or contaminated. A small repeat has no widely spaced misfit dislocations, and fixes the crystals' orientation and strain."}, "layers_in_r²SCAN": {"lower Cu": {"crystal": "fcc", "surface_cells": 13, "principal_strains_in_the_plane_percent": [1.4, 0.3], "strain_along_the_normal_percent": -0.6}, "upper Zr2Si": {"crystal": "CuAl2 type", "surface_cells": 3, "principal_strains_in_the_plane_percent": [-0.3, -1.4], "strain_along_the_normal_percent": 0.5, "least_angle_between_its_closest_rows_and_those_of_the_crystal_below_deg": 11}, "atoms_added_to_the_lower_and_the_upper_lead's_perfect_face": [-7, 0]}, "resistance": {"by_method": {"r²SCAN": {"specific_resistance_fOhm_m2": 3.86, "conductance_per_fOhm_m2": 0.1669, "perfect_crystal's_ballistic_conductance_per_fOhm_m2": {"lower Cu": 1.11, "upper Zr2Si": 0.297}, "percent_of_channels_reflected": {"lower Cu": 85.0, "upper Zr2Si": 43.8}, "percent_that_must_reflect_for_want_of_a_channel_at_the_same_wavevector_of_this_cell": {"lower Cu": 73.0, "upper Zr2Si": 1.0}, "change_in_the_resistance_on_every_other_k_point_percent": -3.2}, "PBEsol": {"specific_resistance_fOhm_m2": 3.76, "conductance_per_fOhm_m2": 0.1726, "perfect_crystal's_ballistic_conductance_per_fOhm_m2": {"lower Cu": 1.11, "upper Zr2Si": 0.315}, "percent_of_channels_reflected": {"lower Cu": 84.5, "upper Zr2Si": 45.2}, "percent_that_must_reflect_for_want_of_a_channel_at_the_same_wavevector_of_this_cell": {"lower Cu": 72.0, "upper Zr2Si": 0.0}, "change_in_the_resistance_on_every_other_k_point_percent": -0.1}, "LAK": {"specific_resistance_fOhm_m2": 3.92, "conductance_per_fOhm_m2": 0.1636, "perfect_crystal's_ballistic_conductance_per_fOhm_m2": {"lower Cu": 1.11, "upper Zr2Si": 0.287}, "percent_of_channels_reflected": {"lower Cu": 85.3, "upper Zr2Si": 42.9}, "percent_that_must_reflect_for_want_of_a_channel_at_the_same_wavevector_of_this_cell": {"lower Cu": 74.0, "upper Zr2Si": 0.0}, "change_in_the_resistance_on_every_other_k_point_percent": -5.1}}, "range_across_methods_as_percent_of_their_mean": 4.2, "what_it_adds_to_a_via_of_10_by_10_nm_in_r²SCAN_ohm": 38.6, "specific_resistance_if_the_join_scattered_every_electron_at_random_from_r²SCAN's_leads_fOhm_m2": 2.13}, "adhesion": {"lower Cu | upper Zr2Si": {"work_of_adhesion_J_m2": {"r²SCAN": 2.99, "PBEsol": 3.19, "RPBE": 2.36}, "work_functions_of_the_parted_faces_in_r²SCAN_eV": {"lower half": 4.8, "upper half": 2.83}}}, "other_low_forms": [{"r²SCAN_energy_over_the_given_form_J_m2": 0.019, "r²SCAN_specific_resistance_fOhm_m2": 3.86}], "bonds_and_charges_in_r²SCAN": {"lower Cu | upper Zr2Si": {"spacing_of_the_two_first_layers_A": 0.6, "their_ranges_of_heights_A": [0.04, 0.03], "pairs_of_the_two_materials": {"Cu-Si": {"shortest_A": 2.33, "within_2.92_A": {"per_nm2": 16.4, "mean_A": 2.4}}, "Cu-Zr": {"shortest_A": 2.67, "within_3.32_A": {"per_nm2": 36.9, "mean_A": 2.96}}}, "atoms_at_the_interface": {"lower Cu": {"Cu": {"atoms": 6, "mean_hirshfeld_moment_muB": 0.0}}, "upper Zr2Si": {"Zr": {"atoms": 3, "mean_hirshfeld_moment_muB": 0.01}}}}, "the leads' deeper relaxed planes": {"lower Cu": {"Cu": {"atoms": 26, "mean_hirshfeld_moment_muB": 0.0}}, "upper Zr2Si": {"Zr": {"atoms": 12, "mean_hirshfeld_moment_muB": 0.01}, "Si": {"atoms": 6, "mean_hirshfeld_moment_muB": 0.0}}}}, "notes": ["r²SCAN found moments of up to 0.5 μB in the stack and 0.5 μB in the upper half, counting the slab's far faces.", "RPBE found moments of up to 0.4 μB in the stack and 0.3 μB in the upper half, counting the slab's far faces."], "structure": {"about": "The relaxed slab. Its first 26 atoms and its next 21 are perfect crystal, which the lower and the upper lead continue.", "cell_A": [[9.1714, 0.0, 0.0], [-4.6602, 7.9847, 0.0], [0.0, 0.0, 35.0]], "atoms_A": [["Cu", 4.949, 4.087, 8.552], ["Cu", 4.221, 6.544, 8.552], ["Cu", 8.153, 1.016, 8.552], ["Cu", -1.747, 3.473, 8.552], ["Cu", -2.475, 5.93, 8.552], ["Cu", 1.456, 0.402, 8.552], ["Cu", 0.728, 2.859, 8.552], ["Cu", 0.0, 5.316, 8.552], ["Cu", -0.729, 7.773, 8.552], ["Cu", 3.203, 2.245, 8.552], ["Cu", 2.475, 4.702, 8.552], ["Cu", 1.746, 7.159, 8.552], ["Cu", 5.678, 1.631, 8.552], ["Cu", 3.894, 5.109, 6.5], ["Cu", 3.166, 7.566, 6.5], ["Cu", 7.097, 2.038, 6.5], ["Cu", 6.369, 4.495, 6.5], ["Cu", -3.531, 6.952, 6.5], ["Cu", 0.401, 1.424, 6.5], ["Cu", -0.328, 3.881, 6.5], ["Cu", -1.056, 6.338, 6.5], ["Cu", 2.876, 0.81, 6.5], ["Cu", 2.147, 3.267, 6.5], ["Cu", 1.419, 5.724, 6.5], ["Cu", 5.351, 0.196, 6.5], ["Cu", 4.622, 2.653, 6.5], ["Zr", -0.749, 7.78, 21.879], ["Zr", 3.861, 5.118, 21.879], ["Zr", -0.699, 2.456, 21.879], ["Zr", -2.292, 5.186, 23.356], ["Zr", 2.318, 2.524, 23.356], ["Zr", 2.269, 7.847, 23.356], ["Zr", -3.767, 7.712, 23.356], ["Zr", 0.844, 5.05, 23.356], ["Zr", 5.454, 2.389, 23.356], ["Zr", 3.861, 5.118, 24.833], ["Zr", -0.699, 2.456, 24.833], ["Zr", -0.749, 7.78, 24.833], ["Si", 1.556, 6.449, 25.712], ["Si", 6.167, 3.787, 25.712], ["Si", 1.606, 1.126, 25.712], ["Si", 3.837, 7.78, 25.712], ["Si", -0.724, 5.118, 25.712], ["Si", 3.886, 2.456, 25.712], ["Zr", -3.03, 6.449, 26.591], ["Zr", 1.581, 3.787, 26.591], ["Zr", 6.191, 1.126, 26.591], ["Cu", 7.134, 1.928, 12.701], ["Cu", 6.21, 4.234, 12.691], ["Cu", -3.41, 6.682, 12.573], ["Cu", 0.449, 1.523, 12.724], ["Cu", -0.457, 3.905, 12.702], ["Cu", -0.978, 6.317, 12.701], ["Cu", 2.756, 0.717, 12.707], ["Cu", 1.982, 3.539, 12.577], ["Cu", 1.515, 6.005, 12.677], ["Cu", 5.262, 0.323, 12.689], ["Cu", 4.288, 2.651, 12.651], ["Cu", 3.868, 5.11, 12.528], ["Cu", 3.433, 7.561, 12.674], ["Cu", 5.987, 2.991, 10.611], ["Cu", 5.297, 5.47, 10.539], ["Cu", 0.117, 0.003, 10.602], ["Cu", -0.68, 2.449, 10.628], ["Cu", -1.456, 4.898, 10.63], ["Cu", -2.117, 7.356, 10.586], ["Cu", 1.802, 1.87, 10.619], ["Cu", 1.005, 4.366, 10.57], ["Cu", 0.329, 6.776, 10.61], ["Cu", 4.242, 1.211, 10.6], ["Cu", 3.504, 3.68, 10.548], ["Cu", 2.824, 6.168, 10.57], ["Cu", 6.767, 0.576, 10.624], ["Zr", -0.755, 7.807, 15.217], ["Zr", 3.863, 5.117, 15.197], ["Zr", -0.694, 2.431, 15.224], ["Si", 1.606, 1.124, 16.42], ["Si", 1.545, 6.423, 16.305], ["Si", 6.177, 3.812, 16.304], ["Si", 3.904, 2.471, 16.333], ["Si", 3.82, 7.764, 16.331], ["Si", -0.722, 5.119, 16.328], ["Zr", 6.192, 1.125, 17.182], ["Zr", -3.032, 6.457, 17.172], ["Zr", 1.585, 3.779, 17.17], ["Zr", -0.006, 6.508, 18.634], ["Zr", 4.608, 3.857, 18.632], ["Zr", 0.022, 1.19, 18.653], ["Zr", 3.19, 1.061, 18.654], ["Zr", 3.116, 6.379, 18.632], ["Zr", -1.442, 3.728, 18.632], ["Zr", -3.03, 6.45, 20.132], ["Zr", 1.582, 3.786, 20.132], ["Zr", 6.192, 1.126, 20.135], ["Si", 3.834, 7.775, 21.002], ["Si", -0.724, 5.118, 20.999], ["Si", 3.889, 2.461, 21.002], ["Si", 1.606, 1.126, 21.001], ["Si", 1.555, 6.447, 21.0], ["Si", 6.168, 3.788, 21.0], ["Cu", -3.721, 7.82, 14.589], ["Cu", 0.914, 4.742, 14.619], ["Cu", 5.597, 2.247, 14.609], ["Cu", 6.776, 0.007, 14.616], ["Cu", -2.358, 5.5, 14.625], ["Cu", 2.281, 2.407, 14.592]]}, "run_times": ["r²SCAN relaxation of a bulk crystal, in our DFT code (1 atoms): 5 s on 8 vCPUs (AMD EPYC).", "r²SCAN relaxation of a bulk crystal, in our DFT code (6 atoms): 15 s on 16 vCPUs (AMD EPYC).", "r²SCAN relaxation of the bulk crystals on their common plane lattice, in our DFT code (6 atoms): 63 s on 16 vCPUs (AMD EPYC).", "search for the stack's forms with the learned potentials PET-MAD-XS and PET-MAD, 2 runs (106 atoms): 696 to 719 s each on 16 vCPUs (AMD EPYC).", "r²SCAN relaxation of the stack, in our DFT code, 6 runs (105 to 109 atoms): 137 to 1,536 s each on 16 vCPUs (AMD EPYC, Intel Xeon).", "r²SCAN single point of a strained bulk crystal, in our DFT code (1 atoms): 41 s on 16 vCPUs (AMD EPYC).", "r²SCAN single point, in our DFT code, 5 runs (48 to 106 atoms): 556 to 4,252 s each on 16 vCPUs (AMD EPYC, Intel Xeon).", "r²SCAN relaxation of the stack, in our DFT code (106 atoms): 30 s on one H100.", "r²SCAN single point, in our DFT code (106 atoms): 64 s on one H100.", "r²SCAN relaxation of the stack, in our DFT code (106 atoms): 347 s on 32 vCPUs (AMD EPYC).", "r²SCAN single point, in our DFT code (106 atoms): 2,373 s on 32 vCPUs (Intel Xeon).", "r²SCAN relaxation of one of the parted halves, in our DFT code, 3 runs (48 to 65 atoms): 73 to 137 s each on 16 vCPUs (AMD EPYC, Intel Xeon, Intel Xeon 6975P-C).", "PBEsol relaxation of a bulk crystal, in our DFT code (1 atoms): 5 s on 8 vCPUs (AMD EPYC).", "PBEsol relaxation of a bulk crystal, in our DFT code (6 atoms): 10 s on 16 vCPUs (AMD EPYC 9R45).", "PBEsol single point, in our DFT code, 2 runs (48 to 65 atoms): 291 to 486 s each on 16 vCPUs (Intel Xeon, Intel Xeon 6975P-C).", "RPBE relaxation of a bulk crystal, in our DFT code (1 atoms): 5 s on 8 vCPUs (AMD EPYC).", "RPBE relaxation of a bulk crystal, in our DFT code (6 atoms): 32 s on 16 vCPUs (Intel Xeon Platinum 8259CL).", "RPBE single point, in our DFT code, 2 runs (48 to 65 atoms): 318 to 769 s each on 16 vCPUs (AMD EPYC, Intel Xeon).", "PBEsol single point, in our DFT code (106 atoms): 27 s on one H100.", "RPBE single point, in our DFT code (106 atoms): 45 s on one H100.", "PBEsol single point of a strained bulk crystal, in our DFT code (1 atoms): 33 s on 16 vCPUs (AMD EPYC).", "RPBE single point of a strained bulk crystal, in our DFT code (1 atoms): 53 s on 16 vCPUs (Intel Xeon 6975P-C).", "r²SCAN transmission in our DFT code, 2 runs (216 atoms): 1,341 to 1,870 s each on 32 vCPUs (AMD EPYC, Intel Xeon).", "PBEsol transmission in our DFT code (216 atoms): 1,961 s on 32 vCPUs (Intel Xeon).", "LAK transmission in our DFT code (216 atoms): 4,666 s on 32 vCPUs (AMD EPYC)."]}